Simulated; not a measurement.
{"formula": "ScZn2", "space_group": "P6_3/mmc", "property": "optical response and colour of a metal", "method": {"name": "r²SCAN", "program": "dft", "known_error": "In our tests on 21 metals, its reflectance near 633 nm missed the measured one by 4 percentage points in the median, but by 19 to 28 in copper, TiN and AuAl₂, and in an earlier test by 38 in VN."}, "notes": ["The spectrum is that of independent particles, without local fields or spin–orbit coupling. The free electrons' damping isn't calculated, but taken as 0.1 eV. The transitions between bands are smeared by 0.1 eV, and their lifetimes, which would smooth peaks and dips, are left out.", "A reflectance is a flat surface's at normal incidence, and the colour is that of its mirror reflection in daylight. They and ε are means over polarisations. The film is free-standing and has that mean ε, and the sunlight is AM1.5G. The sphere is far smaller than the wavelength, and a value for a range is a mean over photon energy.", "The lowest plasmon is taken as the first energy at which ε₁ rises through zero with an ε₂ under 2, or under 5 if that zero is sharp. The strongest peak of energy loss can lie far higher. Over 8 eV ε₁ often grazes zero, so the plasmon can be many eV wide, and another zero could have counted. Its energy hasn't been tested against measurement.", "The remaining notes are on the crystal's structure and ground state.", "A real form can lie above another if it is made at high pressure or temperature. DFT can also misrank two forms, as r²SCAN puts rutile above anatase, and hcp Co above bcc."], "structure": {"cell": {"a": 5.217, "c": 8.409}, "sites": [["Sc", "4f", "1/3", "2/3", 0.0617], ["Zn", "2a", 0, 0, 0], ["Zn", "6h", 0.8291, 0.6582, 0.25]], "relaxed_in": "r²SCAN", "starting_structure": "a calculated one from the Materials Project"}, "values": {"unscreened_plasma_energy_of_free_electrons_eV": 3.3, "least_unscreened_plasma_energy_over_polarisations_eV": 2.82, "polarisation_of_plasmon_and_onset": "across c", "lowest_plasmon_eV": 13.96, "interband_onset_eV": null, "reflectance_percent": {"450 nm": 42, "550 nm": 56, "633 nm": 58, "650 nm": 59}, "permittivity_at_633_nm": {"ε1": -5.8, "ε2": 14}, "interband_ε2": {"0.5 eV": 91, "0.75 eV": 51, "1 eV": 35, "1.25 eV": 38, "1.5 eV": 23, "2 eV": 14, "3 eV": 8.7, "5 eV": 15}, "plasmonic_quality_−ε1/ε2_at_633_nm": 0.42, "colour_CIELAB": {"L*": 79, "a*": -2, "b*": 13, "C*": 13}, "sunlight_absorbed_by_an_opaque_piece_percent": 38, "daylight_through_a_10_nm_film_percent": 33, "width_of_hyperbolic_range_eV": 0.0, "absorption_of_a_small_sphere_in_water_um2_per_um3": {"400 to 700 nm": 24, "700 to 1350 nm": 4.9}, "mean_interband_ε2_from_800_to_2500_nm": 43}, "ground_state": {"method": "r²SCAN", "program": "dft", "energy_above_hull_meV_per_atom": 18, "magnetic_order": "none"}, "notes_on_the_results": {"notes": ["The free electrons' plasma energy is 3.30 eV (3.5 across c and 2.8 along c). The plasmon is given for light polarised across c, where the crystal conducts best. That polarisation's ε₁ first rises through zero at 2.88 eV, but with an ε₂ of 8.3 that is too damped to count as a plasmon. The lowest zero that is sharp, or has little loss, is the plasmon at 13.96 eV.", "Up to 8 eV, the mean ε₂ of the transitions between bands has a local peak of 16 at 5.1 eV. For light polarised across c, the ε₂ of the transitions between bands is already over 1 at 0.3 eV, the lowest energy that is looked at, so no onset is given. A clear window, in which it stays under 1 just above the plasmon, is looked for only where the plasmon lies under 5 eV.", "At 633 nm, depending on the polarisation, it reflects 61% across c and 53% along c, a contrast of 7 points by the unrounded values.", "The absorption of a small sphere of it in water has no strong, clear peak between 0.5 and 5 eV. The sphere's plasmon needs ε₁ near −3.5 and a small ε₂.", "From 3.40 eV to 3.72 eV, ε₁ is negative for one polarisation and positive for another. But to count as hyperbolic it has to be larger in size than ε₂ in both, and no such range is 0.05 eV wide. Within that stretch it comes nearest at 3.60 eV, where ε is 2.8 + 9.6i across c and −0.53 + 8.6i along c.", "The remaining notes are on the crystal's structure and ground state.", "The crystal lies 18 meV per atom above another structure of this formula, one built by analogy with a form of LuZn₂, in space group P6/mmm."]}, "run_times": {"this_property": ["r²SCAN single point with independent-particle optics (12 atoms, 405 k-points, 80 empty bands): 36 min on 4 vCPUs (AMD EPYC)."]}}